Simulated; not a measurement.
{"formula": "Rb2Pt(IO3)6", "space_group": "R-3", "property": "refractive index and optical absorption", "method": {"name": "r²SCAN by independent particles, moved to HSE06's gap, without excitons, local fields, phonons or spin–orbit coupling", "program": "dft", "known_error": "In our tests on 54 crystals with direct gaps over 1.2 eV, it missed the refractive index measured below the gap by 3% on average, while Abbe numbers were about a quarter too high, and absorption near the edge was often only half the measured."}, "notes": ["If p, d or f levels of Pt and I form a band edge, spin–orbit coupling mixes them, which can brighten a weak or forbidden transition, though not one that parity forbids.", "If this gap lies between the filled and the empty d levels of Pt, excitations within that shell can absorb light far below it.", "The onsets share the error of HSE06's gap. We have no test on such crystals, and in our tests on nine compounds of Pd, Pt or Ir without moments, none an oxide, fluoride or chloride, HSE06 missed the measured gap by 0.3 eV on average, either way.", "Coordinates of k are in the reciprocal axes of the conventional cell.", "The remaining notes are on the crystal's structure and ground state.", "In our tests on compounds of Rh, Ir, Pd, Pt or Au with oxygen or a halogen, the gap in r²SCAN was typically 30 to 50% narrower than HSE06's, which may itself be too wide.", "With spin–orbit coupling a gap in r²SCAN is usually too narrow, so it needn't be nearer the real one than the gap without."], "caution": "Some of these results are doubtful; see the notes after them.", "structure": {"cell": {"a": 11.43, "c": 11.498}, "sites": [["Rb", "6c", 0, 0, 0.3326], ["Pt", "3a", 0, 0, 0], ["I", "18f", 0.0226, 0.4125, 0.7744], ["O", "18f", 0.0467, 0.5711, 0.3617], ["O", "18f", 0.0624, 0.5361, 0.1234], ["O", "18f", 0.0757, 0.9162, 0.1072]], "relaxed_in": "r²SCAN", "starting_structure": "a calculated one from the Materials Cloud three-dimensional crystals database, as copied in the data set Massive Atomic Diversity"}, "values": {"refractive_index_at_long_wavelengths": 2.05, "electronic_permittivity": 4.2, "refractive_index_at_589_nm": 2.12, "refractive_index_at_589_nm_by_polarisation": {"across c": 2.1, "along c": 2.15}, "birefringence_at_long_wavelengths": 0.054, "birefringence_at_589_nm": 0.051, "abbe_number": 22, "onset_of_direct_absorption_at_1_per_μm_eV": 4.13, "onset_above_band_gap_eV": 0.07, "onset_of_direct_absorption_at_10_per_μm_eV": 4.57, "direct_absorption_at_589_nm_per_μm": 0, "efficiency_of_an_ideal_solar_cell_0.5_μm_thick_by_direct_absorption_percent": 0.0}, "ground_state": {"method": "r²SCAN", "program": "dft", "energy_above_hull_meV_per_atom": 0, "magnetic_order": "none"}, "notes_on_the_results": {"notes": ["Every transition is moved up by 1.15 eV, which makes the least direct gap 4.07 eV, as in HSE06. That is also its band gap, to within 0.02 eV.", "The transition across r²SCAN's least direct gap, at the zone-boundary point k = (0.5, 0, 0.5), is forbidden or nearly so: its Kane energy 2|p|²/m is under 0.01 eV. The first transition at that point whose mean Kane energy is 1 eV or more lies 0.95 eV higher.", "The polarisations' onsets lie close together: their spread, from where one reaches 1 per μm to where all do, is 0.04 eV.", "Up to 11 eV, the mean ε₂, smoothed, has a peak of 6.3 at 5.9 eV.", "Spin–orbit coupling, which is left out, narrows the least direct gap by 0.05 eV, and may move the onsets by as much."]}, "run_times": {"this_property": ["HSE06 single point with band energies (27 atoms, 3×3×3 k-mesh, bands at 3 k-points): 48 s on 16 vCPUs (AMD EPYC).", "r²SCAN single point with independent-particle optics, 2 runs (27 atoms, 54 k-points): 44 s (1 k-point for the optics, 50 empty bands) and 21 min (94 empty bands) on 4 vCPUs (AMD EPYC).", "Together these used 99 vCPU-minutes."]}}